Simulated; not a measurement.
{"formula": "BaSrMgS3", "space_group": "Pnma", "property": "Bader charges", "method": {"name": "r²SCAN+rVV10, with Bader's analysis of the density", "program": "our DFT code", "known_error": "In our tests on over 100 crystals, our DFT code's and VASP's mean charges of an element differed by 0.01 e in the median, and by about 0.3 e at most, in perchlorates, where our DFT code's match a calculation with all the electrons."}, "notes": ["Sites are numbered by element in the order of the structure's list, and are given only where an element's atoms differ by 0.05 e or more.", "A Bader charge is not an oxidation state: in a salt it's usually smaller, and in an alloy it also counts how the atoms share the space.", "Our own script averages the atoms' charges, and gives any maximum of the density on a bond between two like atoms of a non-metal or metalloid to those atoms.", "The remaining notes are on the crystal's structure and ground state.", "The gap in r²SCAN+rVV10 is typically 20 to 30% too narrow, by our tests."], "structure": {"cell": {"a": 8.748, "b": 4.291, "c": 16.432}, "sites": [["Ba", "4c", 0.0827, 0.25, 0.2098], ["Sr", "4c", 0.2334, 0.25, 0.9541], ["Mg", "4c", 0.1175, 0.25, 0.6259], ["S", "4c", 0.0128, 0.25, 0.4049], ["S", "4c", 0.179, 0.25, 0.7725], ["S", "4c", 0.3689, 0.25, 0.5639]], "relaxed_in": "r²SCAN+rVV10", "starting_structure": "a calculated one from the Open Quantum Materials Database"}, "values": {"mean_charges_e": {"Ba": 1.45, "Sr": 1.55, "Mg": 1.66, "S": -1.55}, "charges_of_unlike_sites_e": {"S1": -1.61, "S2": -1.52, "S3": -1.54}, "mean_basin_volumes_Å3": {"Ba": 25.9, "Sr": 19.5, "Mg": 6.2, "S": 34.2}}, "ground_state": {"method": "r²SCAN+rVV10", "program": "our DFT code", "energy_above_hull_meV_per_atom": 43, "magnetic_order": "none"}, "run_times": {"this_property": ["Our DFT code, r²SCAN+rVV10 single point with Bader charges (24 atoms, 72 k-points): 18 s on 16 vCPUs (AMD EPYC)."]}}